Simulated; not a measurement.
{"formula": "AgBiZnF6", "space_group": "P-31c", "property": "electric field gradients and quadrupole couplings", "method": {"name": "r²SCAN", "program": "dft", "known_error": "In our tests on 74 crystals, 83 quadrupole couplings of various elements lay typically 10% from the measured ones, and within 25% four times in five, though small ones can be far off."}, "notes": ["The gradients are for atoms at rest. Vzz is the tensor's principal value of largest size. A coupling is the size of eQVzz/h, for the isotope's tabulated quadrupole moment Q (Stone, IAEA, INDC(NDS)-0833, 2021, and for Bi arXiv:2503.19488). The gradients are calculated with harder PAW data than usual, which can change the gradients at elements other than Bi by about a tenth.", "Spin–orbit coupling is left out, which can move the gradients at and beside Bi. In our tests it moved some heavy elements' by next to nothing, and Bi's in Bi₂Se₃ by over half.", "The remaining notes are on the crystal's structure and ground state.", "r²SCAN puts Cu's and Ag's filled d levels too high, so such a compound's gap is typically 1 to 2 eV too narrow, and can close.", "With spin–orbit coupling a gap in r²SCAN is usually too narrow, so it needn't be nearer the real one than the gap without."], "values": {"sites": {"Ag": {"Vzz_1e21_V_per_m2": 3.23, "asymmetry": 0.0}, "Bi": {"Vzz_1e21_V_per_m2": 18.8, "asymmetry": 0.0, "Vzz_axis": "along c", "isotope": "209Bi", "quadrupole_coupling_size_MHz": 192, "highest_NQR_line_MHz": 32.0}, "Zn": {"Vzz_1e21_V_per_m2": 1.96, "asymmetry": 0.0, "isotope": "67Zn", "quadrupole_coupling_size_MHz": 5.79, "highest_NQR_line_MHz": 1.74}, "F": {"Vzz_1e21_V_per_m2": -6.17, "asymmetry": 0.42}}}, "structure": {"cell": {"a": 5.835, "c": 9.334}, "sites": [["Ag", "2b", 0, 0, 0], ["Bi", "2c", "1/3", "2/3", 0.25], ["Zn", "2d", "2/3", "1/3", 0.25], ["F", "12i", 0.0307, 0.3795, 0.6336]], "relaxed_in": "r²SCAN", "starting_structure": "a calculated one from the Alexandria database"}, "ground_state": {"method": "r²SCAN", "program": "dft", "energy_above_hull_meV_per_atom": 95, "magnetic_order": "none"}, "notes_on_the_results": {"notes": ["By Löwdin's projections, Bi's p orbital along the axis of Vzz holds 0.38 electrons, and the two across it 0.43 each on average. These counts move charge from anions to cations, so they compare only between sites with like neighbours, and to about 0.03 electron. In our tests an imbalance of under 0.2 electron followed the gradient poorly."]}, "run_times": {"this_property": ["r²SCAN single point with electric field gradients (18 atoms, 196 k-points, 800 eV cutoff): 46 s on 4 vCPUs (AMD EPYC).", "r²SCAN single point (18 atoms, 196 k-points): 27 s on 4 vCPUs (AMD EPYC).", "Together these used 4.9 vCPU-minutes."]}}